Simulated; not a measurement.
{"formula": "Sc4C", "space_group": "P-3m1", "property": "orbital make-up of the electronic states", "method": {"name": "r²SCAN, with Löwdin's projections of the states", "program": "our DFT code", "known_error": "In our tests on 61 crystals, our DFT code and VASP agreed within 0.05 eV on a centre and 1 point on a share nine times in ten, but another choice of orbitals often changes a share by 10 to 60% of itself, and typically moves a centre by 0.1 eV, or by 0.3 for an early metal's d and 0.7 for a metal's p."}, "notes": ["Our DFT code projects the states on free atoms' orbitals, made orthogonal by Löwdin's method, and our own script averages over energy, so counts and shares are approximate.", "A shell's centre is the mean energy of the middle 80% of its filled states, over all its element's atoms, and its marks are the means around their 10% and 90% points. Its count includes its share of the bonds, so a formally empty shell has one too.", "Energies are from the Fermi level, and states are counted down to −17 eV. A shell may have gaps between its marks, so its centre is a mean and needn't be a level. Weight in a distant band can pull a mark far out, and the centre too.", "Densities of states are of both spins, and are converged to about 5%, except beside narrow peaks and in dips. Those at the Fermi level are averaged over about 0.1 eV, so beside a steep edge they take in its tail.", "The rest of the states lies in shells that aren't named, such as most elements' outer s, or in no orbital, as between the atoms. Most metals' empty p shells aren't projected on, so their neighbours' counts and shares take in part of that weight.", "The d shell of Sc is wide enough to take in part of the neighbours' states, so its weight in the filled states and at the Fermi level can be too high.", "The remaining notes are on the crystal's structure and ground state.", "r²SCAN can give a metal moments that are too large, or that the real one lacks, and can choose the wrong order."], "caution": "The crystal's structure or ground state is in some doubt; see the notes after the results.", "structure": {"cell": {"a": 3.283, "c": 11.263}, "sites": [["Sc", "2d", "1/3", "2/3", 0.1095], ["Sc", "2d", "1/3", "2/3", 0.3867], ["C", "1a", 0, 0, 0]], "relaxed_in": "r²SCAN", "starting_structure": "a calculated one from the Alexandria database"}, "values": {"filled_shells": {"Sc 3d": {"electrons_per_atom": 1.8, "centre_eV": -1.33, "lower_mark_eV": -4.1, "upper_mark_eV": -0.3}, "C 2p": {"electrons_per_atom": 3.5, "centre_eV": -2.45, "lower_mark_eV": -3.7, "upper_mark_eV": -1.4}}, "states_at_the_fermi_level_per_eV_per_atom": 0.59, "mean_states_per_eV_per_atom_in_ranges_from_the_fermi_level": {"−1.5 to 0 eV": 0.78, "−0.3 to 0 eV": 0.52, "0 to 0.3 eV": 0.74, "0 to 1.5 eV": 0.89}, "shares_at_the_fermi_level_percent": {"Sc 3d": 88, "C 2p": 1, "the rest": 12}, "states_at_the_fermi_level_per_eV_per_atom_of_its_element": {"Sc 3d": 0.65, "C 2p": 0.019}}, "ground_state": {"method": "r²SCAN", "program": "our DFT code", "energy_above_hull_meV_per_atom": 86, "magnetic_order": "ferromagnetic", "kind_of_order_is_decided_in_this_method": false}, "notes_on_the_results": {"notes": ["Within 1.5 eV of the Fermi level the density of states, per eV and atom and averaged over about 0.1 eV, is highest (1.46) at the upper end of that range. Within 1.5 eV of the Fermi level it is lowest (0.44) at −1.15 eV.", "The remaining notes are on the crystal's structure and ground state.", "The magnetic order is undecided, since the lowest states are too close to rank with confidence."]}, "run_times": {"this_property": ["Our DFT code, r²SCAN single point with density of states (5 atoms, 576 k-points, 3,174-point k-mesh for the density of states, spin-polarised): 28 s on 16 vCPUs (AMD EPYC)."]}}